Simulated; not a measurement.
{"formula": "Cs5Am2S4AtCl8", "space_group": "Immm", "property": "Bader charges", "method": {"name": "r²SCAN+rVV10, with Bader's analysis of the density", "program": "our DFT code", "known_error": "In our tests on over 100 crystals, our DFT code's and VASP's mean charges of an element differed by 0.01 e in the median, and by about 0.3 e at most, in perchlorates, where our DFT code's match a calculation with all the electrons."}, "notes": ["A Bader charge is not an oxidation state: in a salt it's usually smaller, and in an alloy it also counts how the atoms share the space.", "Our own script averages the atoms' charges, and gives any maximum of the density on a bond between two like atoms of a non-metal or metalloid to those atoms.", "The values leave out spin–orbit coupling.", "The remaining notes are on the crystal's structure and ground state.", "Nearly all the compounds of Am and At from which the hull is built are copies of like elements' compounds, so a missing competing phase is likelier than usual.", "Spin–orbit coupling, left out unless a result names it, is strong in At. In our r²SCAN tests it raised four astatides' formation energies by 0.2 eV per At atom, lowered KAtF₄'s by as much, and narrowed the astatides' gaps by up to 0.9 eV.", "A partly filled 5f shell has several states in r²SCAN, and a calculation can end in one that is up to 0.1 eV per atom above the lowest, with another gap and another ranking of the magnetic orders. In our tests against measurement, r²SCAN bound trivalent americium too weakly, by about 0.8 eV for each Am atom, and tetravalent by 0.4. So it can make americium divalent where it really isn't.", "The ground state's moments on americium are the spins alone, without the orbital moments that spin–orbit coupling brings. In trivalent americium, the usual kind, the orbital moment cancels the spin, so americium may really have no moment.", "r²SCAN puts the filled 5f levels of americium too high and the empty ones too low, so the real gap may be much wider than r²SCAN's, as it was by 1.5 to 2 eV in our tests of three dioxides.", "The ground state's band edges weren't searched for again with spin–orbit coupling, so its gap with that may be too wide. The ground state's two gaps alone don't show whether spin–orbit coupling has inverted the bands.", "With spin–orbit coupling a gap in r²SCAN+rVV10 is usually too narrow, unless the bands are inverted, so it needn't be nearer the real one than the gap without.", "r²SCAN+rVV10 can choose the wrong magnetic order, or give one to a crystal that really has none."], "values": {"mean_charges_e": {"Cs": 0.85, "Am": 1.93, "S": -0.38, "At": -0.75, "Cl": -0.73}, "mean_basin_volumes_Å3": {"Cs": 38.1, "Am": 18.2, "S": 28.3, "At": 64.9, "Cl": 33.4}}, "structure": {"cell": {"a": 7.423, "b": 10.5, "c": 17.418}, "sites": [["Cs", "2a", 0, 0, 0], ["Cs", "8l", 0, 0.2622, 0.331], ["Am", "4j", 0.5, 0, 0.3866], ["S", "8n", 0.2483, 0.4044, 0], ["At", "2b", 0, 0.5, 0.5], ["Cl", "8l", 0, 0.2435, 0.133], ["Cl", "8m", 0.2509, 0, 0.2749]], "relaxed_in": "r²SCAN+rVV10", "starting_structure": "a guess, made by putting other elements into another crystal's structure, with its cell estimated from like compounds, by learned potentials and a fit to DFT's volumes"}, "ground_state": {"method": "r²SCAN+rVV10", "program": "our DFT code", "energy_above_hull_meV_per_atom": 38, "magnetic_order": "antiferromagnetic"}, "run_times": {"this_property": ["Our DFT code, r²SCAN+rVV10 single point with Bader charges (40 atoms, 48 k-points, spin-polarised): 3.1 min on 16 vCPUs (Intel Xeon)."]}}